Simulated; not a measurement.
{"formula": "RbAuH3", "space_group": "I4/mmm", "property": "band gap", "method": {"name": "HSE06, without phonons or spin–orbit coupling, but for the values that name the coupling", "program": "dft", "known_error": "In our tests on 150 semiconductors to which it gave 1 to 4 eV, HSE06 missed the measured gap by 0.3 eV on average, and was up to about 1 eV too narrow in ionic ones."}, "notes": ["HSE06's band edges were sought on its k-mesh, at points where the ground state's bands lie at or near their edges, and where its own levels pointed to a narrower gap. So a place that symmetry doesn't fix is usually taken from those bands, and is only rough.", "The change that spin–orbit coupling makes to the gap is from HSE06 made self-consistent with it.", "Coordinates of k are in the reciprocal axes of the conventional cell."], "values": {"band_gap_eV": 3.14, "gap_type": "indirect, but nearly direct", "valence_top_at": "near k = (0.42, 0, 0)", "conduction_bottom_at": "near k = (0.5, 0, 0)", "least_direct_gap_eV": 3.16, "least_direct_gap_at": "near k = (0.46, 0, 0)", "band_gap_with_spin_orbit_eV": 3.1, "least_direct_gap_with_spin_orbit_eV": 3.11}, "structure": {"cell": {"a": 6.092, "c": 8.739}, "sites": [["Rb", "4d", 0, 0.5, 0.25], ["Au", "2a", 0, 0, 0], ["Au", "2b", 0, 0, 0.5], ["H", "4e", 0, 0, 0.1891], ["H", "8h", 0.309, 0.309, 0]], "relaxed_in": "r²SCAN", "starting_structure": "a calculated one, made by putting other elements into a structure from the Materials Project or the Crystallography Open Database and relaxing it with the learned potential PET-OMat"}, "ground_state": {"method": "r²SCAN", "program": "dft", "energy_above_hull_meV_per_atom": 4, "band_gap_eV": 2.65, "band_gap_with_spin_orbit_eV": 2.58, "magnetic_order": "none"}, "notes_on_the_results": {"notes": ["At their nearest, the two edges' k-points lie 0.09 Å⁻¹ apart.", "The remaining notes are on the crystal's structure and ground state.", "The crystal's relaxation began in space group Immm with 10 atoms in the primitive cell, and ended within 0.03 Å of the higher symmetry of space group I4/mmm."]}, "run_times": {"this_property": ["HSE06 single point with band energies, 2 runs (10 atoms, bands at 4 k-points): 9 s (3×3×3 k-mesh) and 16 s (4×4×4 k-mesh) on 16 vCPUs (Intel Xeon).", "HSE06+SOC single point with band energies (10 atoms, 3×3×3 k-mesh, bands at 4 k-points): 44 s on 16 vCPUs (Intel Xeon).", "Together these used 18 vCPU-minutes."]}}